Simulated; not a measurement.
{"formula": "Ag2GaBO4", "space_group": "I-4", "property": "orbital make-up of the electronic states", "method": {"name": "r²SCAN, with Löwdin's projections of the states", "program": "our DFT code", "known_error": "In our tests on 61 crystals, our DFT code and VASP agreed within 0.05 eV on a centre and 1 point on a share nine times in ten, but another choice of orbitals often changes a share by 10 to 60% of itself, and typically moves a centre by 0.1 eV, or by 0.3 for an early metal's d and 0.7 for a metal's p."}, "notes": ["Our DFT code projects the states on free atoms' orbitals, made orthogonal by Löwdin's method, and our own script averages over energy, so counts and shares are approximate.", "A shell's centre is the mean energy of the middle 80% of its filled states, over all its element's atoms, and its marks are the means around their 10% and 90% points. Its count includes its share of the bonds, so a formally empty shell has one too.", "What a shell has below the lowest energy that is counted, as in the 2s bands of N, O and F, is left out, so its count can be short.", "Energies are from the valence-band top, and states are counted down to −12 eV, or −17 for Ga 4s. A shell may have gaps between its marks, so its centre is a mean and needn't be a level. Weight in a distant band can pull a mark far out, and the centre too.", "The shares of the highest filled and the lowest empty state are means over any states that are degenerate with them. Those within 0.3 eV can differ, since a flatter band nearby can outweigh that state.", "The remaining notes are on the crystal's structure and ground state.", "r²SCAN puts Cu's and Ag's filled d levels too high, so such a compound's gap is typically 0.8 to 1.5 eV too narrow, and can close."], "caution": "Some of these results are doubtful; see the notes after them.", "structure": {"cell": {"a": 4.894, "c": 7.507}, "sites": [["Ag", "2a", 0, 0, 0], ["Ag", "2c", 0, 0.5, 0.25], ["Ga", "2b", 0, 0, 0.5], ["B", "2d", 0, 0.5, 0.75], ["O", "8g", 0.1277, 0.2842, 0.6385]], "relaxed_in": "r²SCAN", "starting_structure": "a calculated one from the Alexandria database"}, "values": {"filled_shells": {"Ag 4d": {"electrons_per_atom": 9.9, "centre_eV": -2.05, "lower_mark_eV": -3.7, "upper_mark_eV": -0.6}, "Ga 4s": {"electrons_per_atom": 0.5, "centre_eV": -7.4, "lower_mark_eV": -8.8, "upper_mark_eV": -3.5}, "Ga 4p": {"electrons_per_atom": 0.9, "centre_eV": -5.03, "lower_mark_eV": -7.2, "upper_mark_eV": -2.3}, "B 2p": {"electrons_per_atom": 1.0, "centre_eV": -5.96, "lower_mark_eV": -7.3, "upper_mark_eV": -3.3}, "O 2p": {"electrons_per_atom": 5.0, "centre_eV": -3.67, "lower_mark_eV": -7.1, "upper_mark_eV": -0.7}}, "shares_within_0.3_eV_of_the_valence_band_top_percent": {"Ag 4d": 51, "O 2p": 45, "the rest": 2}, "shares_within_0.3_eV_of_the_conduction_band_bottom_percent": {"O 2p": 12, "Ga 4s": 6, "Ag 4d": 2, "the rest": 80}, "shares_of_the_highest_filled_state_percent": {"Ag 4d": 49, "O 2p": 48, "the rest": 2}, "shares_of_the_lowest_empty_state_percent": {"O 2p": 7, "Ga 4s": 6, "Ag 4d": 3, "the rest": 84}}, "ground_state": {"method": "r²SCAN", "program": "our DFT code", "energy_above_hull_meV_per_atom": 77, "magnetic_order": "none"}, "notes_on_the_results": {"notes": ["The rest of the states lies in shells that aren't named, such as most elements' outer s, or in no orbital, as between the atoms. At the conduction-band bottom it is so large that the named shells are a poor description. Most metals' empty p shells aren't projected on, so their neighbours' counts and shares take in part of that weight."]}, "run_times": {"this_property": ["Our DFT code, r²SCAN single point with density of states (8 atoms, 8×8×8 k-mesh, 15×15×15 k-mesh for the density of states): 17 s on 16 vCPUs (AMD EPYC)."]}}